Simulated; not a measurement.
{"material": "amorphous Sb₅₈Se₂₉Te₁₃", "family": "selector and phase-change alloys", "design": {"base": "Sb", "second": "Se", "second_percent": 29, "third": "Te", "third_percent": 13, "fourth": null, "fourth_percent": 0}, "nominal_atomic_percent": {"Sb": 58.0, "Se": 29.0, "Te": 13.0}, "method": "A learned potential (a NEP) cooled 6 melts of about 100 atoms (starting temperature 1200 K) at 0.7 to 2.1 K/ps, under 0.3 GPa, and another, PET-MAD, annealed them. r²SCAN+rVV10 then relaxed each glass's atoms and volume at 0 K. The melts were cooled under a load, which was chosen to bring six trial glasses near their measured densities. So fast a quench leaves more disorder than a real glass has, and the composition may really crystallise or unmix. The cells were relaxed in r²SCAN+rVV10 at one k-point, without spin, first by VASP and then more tightly by our DFT code, which moved a cell's atoms by up to 0.69 Å. The density, the neighbours, the spectrum and HSE06's levels are our DFT code's, of the cells as it left them. The moduli, the formation energy and any dielectric constant are VASP's, of the cells as VASP had left them. A cell counts as relaxed if no force is over 0.15 eV/Å. A learned potential proposes how the ions follow a strain or a field, and directions in which it slides are pinned. That can leave one cell's modulus a fifth too high. The moduli are Voigt's averages, an upper bound. Neighbours are counted within 0.4 Å of the sum of their covalent radii but not across four-membered rings, and their means are over the atoms. The mean bond length averages each kind of bond's median. The formation energy is from the elements' crystals and molecules, whose runs had their own cutoff and k-meshes, with no correction. The electrons' responses are plain r²SCAN's. The spectrum is our DFT code's, of independent electrons on a 2×2×2 mesh, with the empty bands raised by HSE06's shift. Tauc's line is fitted where α is 100,000 to 400,000 per cm. The index is at 1550 nm, from that spectrum alone. The index leaves out the defects' absorption, below the Tauc gap or under 0.25 eV in r²SCAN. A nearly gapless cell's index can be a fifth from the others'. The gap between a cell's HSE06 levels is left out where its gap at Γ in r²SCAN+rVV10 is under 0.25 eV, as such a cell may have a lower state with spin. In plain r²SCAN the mean gap of the cells whose HSE06 gaps are given is 0.54 eV at Γ, but 0.30 eV on the spectrum's mesh, so a gap at Γ can overstate a cell's band gap.", "check_against_measurements": {"summary": "Against measurements on chalcogenide films and glasses, this method's mean error, and its root-mean-square error in a change, were: density 3% low and 4% (32 cases, and 1 with no value); Young's modulus 14% low and 20% (32 cases); index 7% high and 11% (18 cases); dielectric constant κ 4% high and 24% (8 cases, and 2 with no value); Tauc gap 22% low and 29% (27 cases). Over amorphous materials of all sorts, they were 1% high and 2% for 50 bond lengths, and 1% high and 13% for 53 coordination numbers. Between like materials the Tauc gap did no better than predicting no change. There were too few cases to judge dielectric constant κ. No formation energy or thermal conductivity was compared. The check didn't have our DFT code's relaxation, spectra and levels, so the errors with those are untested.", "properties": {"density": {"bar": "met", "least_change_taken_as_resolved": "10%"}, "Young's modulus": {"bar": "missed, with an error in a change of 20%, against a bar of 13% and 44% for predicting no change", "least_change_taken_as_resolved": "22%"}, "refractive index": {"bar": "missed, with an error in a change of 11%, against a bar of 3.5% and 22% for predicting no change", "least_change_taken_as_resolved": "13%"}, "mean bond length": {"bar": "missed, with an error in a change of 2.7% among films, against a bar of 2% and 22% for predicting no change", "least_change_taken_as_resolved": "4%"}, "mean coordination number": {"bar": "missed, with an error in a change of 13% (15% among films), against a bar of 10% and 69% for predicting no change", "least_change_taken_as_resolved": "17%"}}, "failed": {"Tauc gap, between like materials": "an error in a change of 29%, against a bar of 9% and 24% for predicting no change"}}, "density_g_per_cm3": {"mean": 5.716, "standard_error": 0.034, "cells": 6}, "youngs_modulus_gpa": null, "refractive_index": {"mean": 4.797, "standard_error": 0.148, "cells": 6}, "tauc_gap_ev": {"mean": 0.581, "standard_error": 0.066, "cells": 6}, "mean_coordination": {"mean": 2.753, "standard_error": 0.025, "cells": 6}, "mean_bond_length_angstrom": {"mean": 2.786, "standard_error": 0.003, "cells": 6}, "formation_energy_ev_per_atom": {"mean": -0.036, "standard_error": 0.002, "cells": 6}, "reuss_lower_bound_on_youngs_modulus_gpa": null, "neighbours": {"Sb": {"Sb": {"number": 1.672, "median_distance_angstrom": 2.909}, "Se": {"number": 1.052, "median_distance_angstrom": 2.647}, "Te": {"number": 0.483, "median_distance_angstrom": 2.878}}, "Se": {"Sb": {"number": 2.103, "median_distance_angstrom": 2.647}}, "Te": {"Sb": {"number": 2.154, "median_distance_angstrom": 2.878}}}, "spectrum": {"note": "Near and below the gap it includes the defect states that so fast a quench leaves. There one cell's transition can dominate, and so coarse a mesh can exaggerate it.", "photon_energy_ev": [0.1, 0.6, 1.1, 1.6, 2.1, 2.6, 3.1, 3.6], "epsilon_2": [0.0, 4.001, 9.015, 15.275, 18.927, 19.888, 18.632, 16.342]}, "each_cells_hse06_gap_between_levels_at_gamma_ev": [null, 0.879, 0.802, 0.957, 0.624, 0.436], "hse06_shift_of_the_spectrum_ev": 0.248, "each_cells_refractive_index": [4.908, 5.018, 4.907, 4.373, 4.327, 5.23], "notes_on_the_results": {"why_null": "Values of youngs_modulus_gpa and reuss_lower_bound_on_youngs_modulus_gpa that aren't known to be sound are left out.", "remarks": ["2 of the 6 melts showed Bragg peaks at first, and ended amorphous only when cooled again, faster.", "Cell 1 gave no response to a field. As VASP had left it, its gap in r²SCAN is under 0.25 eV, which is too narrow for a finite field.", "Cell 2 gave no response to a field. As VASP had left it, its electrons didn't converge along every axis, and its response is left out.", "Cell 3 gave no response to a field. As VASP had left it, its gap in r²SCAN is under 0.25 eV on the spectrum's finer mesh, which is too narrow for a finite field, and its response is left out.", "HSE06's highest filled and lowest empty levels at Γ may be a defect's.", "HSE06's shift is how much further apart it puts the six levels on each side of the gap, on average, than r²SCAN does.", "Tauc's line is fitted to the cells' mean r²SCAN spectrum of independent electrons, raised by HSE06's shift, where α is 100,000 to 400,000 cm⁻¹.", "The cells that have a spectrum have a mean density of 5.716 g/cm³.", "These cells' mean spectrum absorbs at the index's wavelength (α is about 40,000 cm⁻¹), so that figure is the real part."]}, "run_times": ["melt and quench on a learned NEP in LAMMPS, and an anneal on PET-MAD-S 1.6, 6 runs (100 atoms): 658 to 1,168 s each on 4 vCPUs (AMD EPYC, Intel Xeon).", "r²SCAN+rVV10 relaxation in our DFT code, 6 runs (100 atoms): 123 to 319 s each on 8 vCPUs (AMD EPYC).", "r²SCAN optical spectrum and HSE06 levels in our DFT code, 6 runs (100 atoms): 136 to 217 s each on 16 vCPUs (AMD EPYC)."]}